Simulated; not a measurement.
{"formula": "V3Sb4", "space_group": "C2/m", "property": "magnetic ground state among collinear orders", "method": {"name": "r²SCAN", "program": "dft", "known_error": "On metals of V to Ni other than oxides and halides in our tests, it told rightly whether a magnet has a net moment or is an antiferromagnet in 82 of 96, made strong magnets' net moments 14% too large on average, and gave moments to 13 of 22 that have no magnetic order. Its competing phases and elements may have used any of our builds. Put on one zero, their energies agreed within 0.13 meV per atom in nine of ten, but about one magnetic run in fifty ended in another state."}, "notes": ["The moments are spins alone, and a site's is that within a sphere whose radius is about 0.4 of its atom's shortest bond.", "A label such as V1 counts that element's sites, in the structure's order.", "The values with spin–orbit coupling rest on a further run, with no atom moved and the spins started along c. All the others leave it out.", "Plain r²SCAN's moments in the antiferromagnetic metals that we tested were about right where the measured ones are large, but 1 to 2 μB too high where those are about 2 μB or less. Plain r²SCAN also gives moments, small or large, to many metals that have no magnetic order.", "r²SCAN's large moments on V made several metals' volumes over 5% too large in our tests."], "caution": "Some of these results are doubtful; see the notes after them.", "structure": {"cell": {"a": 12.82, "b": 4.362, "c": 5.543, "beta": 105.99}, "sites": [["V", "2a", 0, 0, 0], ["V", "4i", 0.2121, 0, 0.3652], ["Sb", "4i", 0.1784, 0, 0.8343], ["Sb", "4i", 0.4358, 0, 0.6782]], "relaxed_in": "r²SCAN", "starting_structure": "a calculated one from the Alexandria database"}, "values": {"magnetic_order": "antiferromagnetic", "kind_of_order_is_decided_in_this_method": true, "net_moment_μB_per_formula_unit": 0.0, "site_moments_μB": {"V1": [2.08, -2.08], "V2": [1.89, -1.89], "Sb2": [0.03, -0.03]}, "with_spin_orbit": {"sizes_of_spin_moments_μB": {"V": {"from": 1.89, "to": 2.08}}}, "without_it_on_the_same_k_points": {"sizes_of_spin_moments_μB": {"V": {"from": 1.89, "to": 2.08}}}, "list_of_orders": [{"order": "the ground state's order (spins opposed in all of the V2–V2 pairs at 2.67 Å, all of the V1–V2 pairs at 2.91 Å and none of the V2–V2 pairs at 4.93 Å)", "energy_meV_per_magnetic_atom": -198}, {"order": "spins opposed in all of the V2–V2 pairs at 2.67 Å, half of the V1–V2 pairs at 2.91 Å and all of the V2–V2 pairs at 4.93 Å", "energy_meV_per_magnetic_atom": -62}, {"order": "spins opposed in none of the V2–V2 pairs at 2.67 Å, all of the V1–V2 pairs at 2.91 Å and all of the V2–V2 pairs at 4.93 Å (0.8 to 2.0 μB on V)", "energy_meV_per_magnetic_atom": -12.5}, {"order": "spins opposed in none of the V2–V2 pairs at 2.67 Å, all of the V1–V2 pairs at 2.91 Å and none of the V2–V2 pairs at 4.93 Å (1.0 to 2.0 μB on V)", "energy_meV_per_magnetic_atom": 0}]}, "ground_state": {"method": "r²SCAN", "program": "dft", "energy_above_hull_meV_per_atom": 0}, "notes_on_the_results": {"notes": ["By their coarse meshes of k-points, the list's energies can be several meV off.", "Spins are opposed in all of the V2–V2 pairs at 2.67 Å and in all of the V1–V2 pairs at 2.91 Å. The spins form alternating (001) layers, 1.4 to 1.9 Å apart.", "This is the lowest state found from 18 collinear starts. The list's distances and energies, per V, are from rougher runs with fewer k-points, on one structure close to the final one. With the two compared states relaxed and with the full k-points, this state lies 178 meV per V below the state that parallel spins led to. Some spins of a parallel start turned over by themselves, so there is no relaxed parallel state to compare with. The list leaves out further states, from −7.3 up."]}}